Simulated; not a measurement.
{"formula": "Sc2RhSn6", "space_group": "Cmmm", "property": "electric field gradients and quadrupole couplings", "method": {"name": "r²SCAN", "program": "dft", "known_error": "In our tests on 74 crystals, 83 quadrupole couplings of various elements lay typically 10% from the measured ones, and within 25% four times in five, though small ones can be far off."}, "notes": ["The gradients are for atoms at rest. Vzz is the tensor's principal value of largest size. A coupling is the size of eQVzz/h, for the isotope's tabulated quadrupole moment Q (Stone, IAEA, INDC(NDS)-0833, 2021). A site's number counts its element's sites in the structure's order.", "Spin–orbit coupling is left out, which can move the gradients at and beside Sn. In our tests it moved some heavy elements' by next to nothing, and Bi's in Bi₂Se₃ by over half.", "The remaining notes are on the crystal's structure and ground state.", "r²SCAN puts grey tin, the reference for Sn, about 0.1 eV per atom too far below white tin, the metal (against the real difference in Mehl et al., arXiv:2010.07168). So a metal's formation energy can be about 0.1 eV too high for each Sn atom, as our fit to measured intermetallics also finds, with a wide scatter. That changes its energy above the hull only where elemental Sn is a competing phase."], "caution": "Some of these results are doubtful; see the notes after them.", "values": {"sites": {"Sc": {"Vzz_1e21_V_per_m2": -0.85, "asymmetry": 0.3, "Vzz_axis": "along b", "isotope": "45Sc", "quadrupole_coupling_size_MHz": 4.5, "highest_NQR_line_MHz": 0.957}, "Rh": {"Vzz_1e21_V_per_m2": null}, "Sn1": {"Vzz_1e21_V_per_m2": 7.37, "asymmetry": 0.94}, "Sn2": {"Vzz_1e21_V_per_m2": 7.86, "asymmetry": 0.64}, "Sn3": {"Vzz_1e21_V_per_m2": 14.8, "asymmetry": 0.8}}}, "structure": {"cell": {"a": 4.284, "b": 22.301, "c": 4.318}, "sites": [["Sc", "4i", 0, 0.181, 0], ["Rh", "2c", 0.5, 0, 0.5], ["Sn", "4i", 0, 0.4247, 0], ["Sn", "4j", 0, 0.0754, 0.5], ["Sn", "4j", 0, 0.2952, 0.5]], "relaxed_in": "r²SCAN", "starting_structure": "a calculated one, made by putting other elements into a structure from the Materials Project or the Crystallography Open Database and relaxing it with the learned potential PET-OMat"}, "ground_state": {"method": "r²SCAN", "program": "dft", "energy_above_hull_meV_per_atom": 25, "magnetic_order": "none"}, "notes_on_the_results": {"notes": ["In 10²¹ V/m², Vzz comes out as +0.7 (asymmetry 0.43) at Rh. That isn't given as a value, since it changes much with the k-points.", "At Sn1, Sn2 and Sn3, a coarser mesh of k-points may change the gradient by up to a quarter, or by 0.04 × 10²¹ V/m² where it is small.", "Where the asymmetry is near 1, Vzz's sign and axis say little."]}, "run_times": {"this_property": ["r²SCAN single point with electric field gradients, 2 runs (9 atoms): 12 s (900 k-points) and 42 s (1,920 k-points) on 16 vCPUs."]}}